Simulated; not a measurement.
{"formula": "CdInGaTeSe3", "space_group": "P1", "property": "Bader charges", "method": {"name": "r²SCAN+rVV10, with Bader's analysis of the density", "program": "our DFT code", "known_error": "In our tests on over 100 crystals, our DFT code's and VASP's mean charges of an element differed by 0.01 e in the median, and by about 0.3 e at most, in perchlorates, where our DFT code's match a calculation with all the electrons."}, "notes": ["A Bader charge is not an oxidation state: in a salt it's usually smaller, and in an alloy it also counts how the atoms share the space.", "Our own script averages the atoms' charges, and gives any maximum of the density on a bond between two like atoms of a non-metal or metalloid to those atoms.", "The values leave out spin–orbit coupling.", "The remaining notes are on the crystal's structure and ground state.", "The gap in r²SCAN+rVV10 is typically 20 to 30% too narrow, by our tests.", "With spin–orbit coupling a gap in r²SCAN+rVV10 is usually too narrow, so it needn't be nearer the real one than the gap without."], "structure": {"cell": {"a": 5.999, "b": 6.054, "c": 6.944, "alpha": 114.28, "beta": 114.47, "gamma": 91.46}, "sites": [["Cd", "1a", 0, 0, 0], ["In", "1a", 0.5171, 0.4882, 0.0036], ["Ga", "1a", 0.7743, 0.259, 0.5131], ["Te", "1a", 0.3963, 0.8768, 0.3032], ["Se", "1a", 0.1232, 0.1135, 0.721], ["Se", "1a", 0.6201, 0.5972, 0.7195], ["Se", "1a", 0.9061, 0.3948, 0.286]], "relaxed_in": "r²SCAN+rVV10", "starting_structure": "a calculated one from the Open Quantum Materials Database"}, "values": {"mean_charges_e": {"Cd": 0.74, "In": 1.05, "Ga": 0.98, "Te": -0.49, "Se": -0.76}, "mean_basin_volumes_Å3": {"Cd": 22.5, "In": 21.9, "Ga": 15.5, "Te": 40.6, "Se": 34.3}}, "ground_state": {"method": "r²SCAN+rVV10", "program": "our DFT code", "energy_above_hull_meV_per_atom": 18, "magnetic_order": "none"}, "run_times": {"this_property": ["Our DFT code, r²SCAN+rVV10 single point with Bader charges (7 atoms, 216 k-points): 29 s on 16 vCPUs (Intel Xeon)."]}}